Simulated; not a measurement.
{"formula": "K2TlAgCl6", "space_group": "P2_1/c", "property": "orbital make-up of the electronic states", "method": {"name": "r²SCAN+rVV10, with Löwdin's projections of the states", "program": "our DFT code", "known_error": "In our tests on 61 crystals, our DFT code and VASP agreed within 0.05 eV on a centre and 1 point on a share nine times in ten, but another choice of orbitals often changes a share by 10 to 60% of itself, and typically moves a centre by 0.1 eV, or by 0.3 for an early metal's d and 0.7 for a metal's p."}, "notes": ["Our DFT code projects the states on free atoms' orbitals, made orthogonal by Löwdin's method, and our own script averages over energy, so counts and shares are approximate.", "A shell's centre is the mean energy of the middle 80% of its filled states, over all its element's atoms, and its marks are the means around their 10% and 90% points. Its count includes its share of the bonds, so a formally empty shell has one too.", "Energies are from the valence-band top, and states are counted down to −12 eV, or −17 for K 3p, Tl 6s, Tl 6p and Cl 3p. A shell may have gaps between its marks, so its centre is a mean and needn't be a level. Weight in a distant band can pull a mark far out, and the centre too.", "The shares of the highest filled and the lowest empty state are means over any states that are degenerate with them. Those within 0.3 eV can differ, since a flatter band nearby can outweigh that state.", "The rest of the states lies in shells that aren't named, such as most elements' outer s, or in no orbital, as between the atoms. Most metals' empty p shells aren't projected on, so their neighbours' counts and shares take in part of that weight.", "These states are calculated without spin–orbit coupling, which would split Tl 6p.", "The remaining notes are on the crystal's structure and ground state.", "r²SCAN+rVV10 puts Cu's and Ag's filled d levels too high, so such a compound's gap is typically 1 to 2 eV too narrow, and can close."], "caution": "The crystal's structure or ground state is in some doubt; see the notes after the results.", "values": {"filled_shells": {"K 3p": {"electrons_per_atom": 6.0, "centre_eV": -12.23, "lower_mark_eV": -12.3, "upper_mark_eV": -12.2}, "Tl 6s": {"electrons_per_atom": 1.1, "centre_eV": -6.52, "lower_mark_eV": -12.4, "upper_mark_eV": -3.5}, "Tl 6p": {"electrons_per_atom": 1.3, "centre_eV": null, "lower_mark_eV": null, "upper_mark_eV": -2.2}, "Ag 4d": {"electrons_per_atom": 9.8, "centre_eV": -2.05, "lower_mark_eV": -3.5, "upper_mark_eV": -0.5}, "Cl 3p": {"electrons_per_atom": 5.5, "centre_eV": -2.34, "lower_mark_eV": -4.1, "upper_mark_eV": -1.2}}, "shares_within_0.3_eV_of_the_valence_band_top_percent": {"Cl 3p": 52, "Ag 4d": 44, "Tl 6p": 1, "the rest": 3}, "shares_within_0.3_eV_of_the_conduction_band_bottom_percent": {"Cl 3p": 39, "Tl 6s": 38, "Ag 4d": 1, "the rest": 22}, "shares_of_the_highest_filled_state_percent": {"Cl 3p": 55, "Ag 4d": 42, "the rest": 3}, "shares_of_the_lowest_empty_state_percent": {"Tl 6s": 36, "Cl 3p": 36, "the rest": 28}}, "structure": {"cell": {"a": 6.992, "b": 7.454, "c": 12.274, "beta": 124.09}, "sites": [["K", "4e", 0.2789, 0.081, 0.7502], ["Tl", "2a", 0, 0, 0], ["Ag", "2d", 0.5, 0, 0.5], ["Cl", "4e", 0.1539, 0.0159, 0.2482], ["Cl", "4e", 0.2326, 0.6998, 0.0449], ["Cl", "4e", 0.3531, 0.1911, 0.0467]], "relaxed_in": "r²SCAN+rVV10", "starting_structure": "a calculated one from the Open Quantum Materials Database"}, "ground_state": {"method": "r²SCAN+rVV10", "program": "our DFT code", "energy_above_hull_meV_per_atom": 0, "magnetic_order": "none"}, "notes_on_the_results": {"notes": ["Part of Tl 6p lies far down, among the s bands, which pull its lower mark down to −14.8 eV, and can pull its centre too, which comes out at −7.74 eV, so neither is given as a value.", "The highest energy at which K 3p holds most of the states is −12.16 eV, and the next band begins 1.10 eV above that.", "The remaining notes are on the crystal's structure and ground state.", "Learned potentials relaxed some other structures of this formula and put them higher, and DFT didn't calculate them, so one may still be lower."]}, "run_times": {"this_property": ["Our DFT code, r²SCAN+rVV10 single point with density of states (20 atoms, 60 k-points, 384-point k-mesh for the density of states): 94 s on 16 vCPUs (Intel Xeon)."]}}